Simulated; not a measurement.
{"formula": "Li2MnSiS4", "space_group": "Pna2_1", "property": "relaxed structure and formation energy", "method": {"name": "r²SCAN", "program": "dft", "known_error": "On compounds other than oxides and halides in our tests, it missed measured formation enthalpies by 0.06 eV per atom and volumes by 1.6% on average. Its competing phases and elements may have used any of our builds. Put on one zero, their energies agreed within 0.13 meV per atom in nine of ten, but about one magnetic run in fifty ended in another state."}, "notes": ["A learned potential took the relaxation's first steps, and DFT finished it. No distortion of lower symmetry was looked for, except any that an order of spins or orbitals brings, so the crystal may be unstable against one.", "The hull is built from a list of measured and predicted phases of these elements, in the same method. Most of those were relaxed by a learned potential and then loosely by DFT, which in a few left the potential's cell as it was.", "In our tests the cohesive energies of 22 transition metals missed by 0.4 eV per atom on average, and a compound carries its elements' errors in proportion.", "A label such as Li1 counts that element's sites, in the structure's order.", "Our list of phases has no other structure of this formula, so none was compared.", "Its gap is called direct or indirect in the zone of the magnetic cell, which is twice as large as the crystal's primitive cell and folds its bands.", "r²SCAN can choose the wrong magnetic order, or give one to a crystal that really has none."], "caution": "Some of these results are doubtful; see the notes after them.", "values": {"formation_energy_eV_per_atom": -1.207, "energy_above_hull_meV_per_atom": 0, "cohesive_energy_eV_per_atom": 4.07, "band_gap_eV": 2.68, "gap_is_direct": true, "least_direct_gap_eV": 2.68, "density_g_per_cm3": 2.32, "volume_Å3_per_atom": 20.1, "magnetic_order": "antiferromagnetic", "kind_of_order_is_decided_in_this_method": true, "net_moment_μB_per_formula_unit": 0.0, "dimensions_of_bonding": 3, "is_polar": true, "nearest_neighbours_Å": {"Si–S": 2.13, "Li–S": 2.4, "Mn–S": 2.4}, "neighbours": {"Li1": "4 S at 2.43 to 2.52 Å [LiS₄ tetrahedron, angles 106 to 117°]", "Li2": "4 S (1 at 2.40, 1 at 2.42 and 2 at 2.43 Å) [LiS₄ tetrahedron, angles 106 to 112°]", "Mn": "4 S (1 at 2.40, 1 at 2.41 and 2 at 2.43 Å) [MnS₄ tetrahedron]", "Si": "4 S (3 at 2.13 and 1 at 2.14 Å) [SiS₄ tetrahedron]", "S1, S2, S3 and S4": "1 Si at 2.13 to 2.14 Å, 1 Mn at 2.40 to 2.43 Å and 2 Li at 2.40 to 2.52 Å"}, "shortest_distances_of_other_pairs_Å": {"Li–Li": 3.66, "Li–Mn": 3.77, "Mn–Si": 3.78, "Li–Si": 3.78}, "lowest_mixture_of_other_formulas": [{"formula": "Li4MnSi2S7", "space_group": "Cc", "share_of_atoms": 0.875, "formation_energy_eV_per_atom": -1.208, "structure_is_by_analogy": true}, {"formula": "MnS", "space_group": "F-43m", "share_of_atoms": 0.125, "formation_energy_eV_per_atom": -1.12, "structure_is_from": "the Materials Project"}], "energy_above_that_mixture_meV_per_atom": -10}, "structure": {"cell": {"a": 13.192, "b": 7.808, "c": 6.246}, "sites": [["Li", "4a", 0.0764, 0.2435, 0], ["Li", "4a", 0.1611, 0.999, 0.4941], ["Mn", "4a", 0.1617, 0.49, 0.4926], ["Si", "4a", 0.089, 0.7433, 0.9934], ["S", "4a", 0.0634, 0.2456, 0.6064], ["S", "4a", 0.093, 0.7441, 0.652], ["S", "4a", 0.1625, 0.5171, 0.1055], ["S", "4a", 0.1628, 0.9693, 0.1064]], "relaxed_in": "r²SCAN", "before_relaxation": {"source": "a guess, made by putting other elements into another crystal's structure, and relaxing or resizing it with learned potentials", "space_group": "Pna2_1", "cell": {"a": 13.22, "b": 7.834, "c": 6.248}, "sites": [["Li", "4a", 0.0753, 0.2437, 0], ["Li", "4a", 0.161, 0.9987, 0.4938], ["Mn", "4a", 0.1611, 0.4884, 0.4932], ["Si", "4a", 0.0896, 0.7427, 0.9932], ["S", "4a", 0.0624, 0.245, 0.6059], ["S", "4a", 0.0937, 0.7432, 0.6521], ["S", "4a", 0.1623, 0.517, 0.1051], ["S", "4a", 0.1631, 0.9683, 0.1054]]}}, "notes_on_the_results": {"notes": ["Through its 4 S, each Li shares corners with 4 Li (Li–S–Li 99 to 108°), 4 Mn and 4 Si. Through its 4 S, Mn shares corners with 8 Li and 4 Si. Through its 4 S, Si shares corners with 8 Li and 4 Mn.", "The formation energy is relative to bcc Li, antiferromagnetic δ-Mn (lower in r²SCAN than its usual form), diamond Si and orthorhombic S₈.", "The MnS in the mixture lies 45 meV per atom below its usual form, which is in space group Fm-3m (COD 9008675).", "The relaxed crystal is itself among the listed phases, one built by analogy with a form of Li₂MnGeS₄.", "Without a U, the gap in r²SCAN of a compound with moments on an open d shell can be several times too narrow."]}, "run_times": {"relaxation_and_ground_state": ["The learned potential PET-OMat, first guess at the structure, which DFT may not use (32 atoms): 12 s on 4 vCPUs (AMD EPYC).", "r²SCAN single point, 2 runs (32 atoms, spin-polarised): 41 s (18 k-points) and 1.9 min (16 k-points, light settings) on 4 vCPUs (Intel Xeon).", "r²SCAN single point, 14 runs (spin-polarised): from 8 s (32 atoms, 18 k-points, light settings) to 35 s (64 atoms, 32 k-points) on 16 vCPUs (AMD EPYC), summing to 3.3 min.", "r²SCAN relaxation (32 atoms, 18 k-points, spin-polarised, 5 steps): 16 s on 16 vCPUs (AMD EPYC).", "r²SCAN single point with band energies, 2 runs (64 atoms, 32 k-points, spin-polarised): 51 s (bands at 13 k-points) and 3.3 min (bands at 28 k-points) on 16 vCPUs (AMD EPYC).", "Together these used 2.2 vCPU-hours."]}}